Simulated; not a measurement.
{"formula": "Pt5CuZn6", "space_group": "Cmmm", "property": "optical response and colour of a metal", "method": {"name": "r²SCAN", "program": "dft", "known_error": "In our tests on 21 metals, its reflectance near 633 nm missed the measured one by 4 percentage points in the median, but by 19 to 28 in copper, TiN and AuAl₂, and in an earlier test by 38 in VN."}, "notes": ["The spectrum is that of independent particles, without local fields or spin–orbit coupling. The free electrons' damping isn't calculated, but taken as 0.1 eV. The transitions between bands are smeared by 0.1 eV, and their lifetimes, which would smooth peaks and dips, are left out.", "A reflectance is a flat surface's at normal incidence, and the colour is that of its mirror reflection in daylight. They and ε are means over polarisations. The film is free-standing and has that mean ε, and the sunlight is AM1.5G. The sphere is far smaller than the wavelength, and a value for a range is a mean over photon energy.", "The lowest plasmon is taken as the first energy at which ε₁ rises through zero with an ε₂ under 2, or under 5 if that zero is sharp. The strongest peak of energy loss can lie far higher. Over 8 eV ε₁ often grazes zero, so the plasmon can be many eV wide, and another zero could have counted. Its energy hasn't been tested against measurement."], "caution": "The crystal's structure or ground state is in some doubt; see the notes after the results.", "values": {"unscreened_plasma_energy_of_free_electrons_eV": 6.87, "least_unscreened_plasma_energy_over_polarisations_eV": 6.03, "polarisation_of_plasmon_and_onset": "along c", "lowest_plasmon_eV": 14.84, "interband_onset_eV": null, "reflectance_percent": {"450 nm": 50, "550 nm": 57, "633 nm": 62, "650 nm": 64}, "permittivity_at_633_nm": {"ε1": -7.5, "ε2": 12}, "interband_ε2": {"0.5 eV": 44, "0.75 eV": 25, "1 eV": 23, "1.25 eV": 18, "1.5 eV": 14, "2 eV": 12, "3 eV": 9.2, "5 eV": 6.7}, "plasmonic_quality_−ε1/ε2_at_633_nm": 0.62, "colour_CIELAB": {"L*": 80, "a*": 1, "b*": 7, "C*": 7}, "sunlight_absorbed_by_an_opaque_piece_percent": 32, "daylight_through_a_10_nm_film_percent": 34, "width_of_hyperbolic_range_eV": 0.0, "absorption_of_a_small_sphere_in_water_um2_per_um3": {"400 to 700 nm": 22, "700 to 1350 nm": 4.8}, "mean_interband_ε2_from_800_to_2500_nm": 22}, "structure": {"cell": {"a": 3.973, "b": 11.946, "c": 7.048}, "sites": [["Pt", "2a", 0, 0, 0], ["Pt", "4i", 0, 0.3335, 0], ["Pt", "4j", 0, 0.3395, 0.5], ["Cu", "2d", 0, 0, 0.5], ["Zn", "4l", 0, 0.5, 0.249], ["Zn", "8n", 0, 0.167, 0.2513]], "relaxed_in": "r²SCAN", "starting_structure": "a calculated one from the Alexandria database"}, "ground_state": {"method": "r²SCAN", "program": "dft", "energy_above_hull_meV_per_atom": 6, "magnetic_order": "none"}, "notes_on_the_results": {"notes": ["The free electrons' plasma energy is 6.87 eV (6.1 along a, 6.0 along b and 8.2 along c). The plasmon is given for light polarised along c, where the crystal conducts best. That polarisation's ε₁ first rises through zero at 7.71 eV, but with an ε₂ of 4.2 that is too damped to count as a plasmon. With such a loss a zero counts only if its width is under a fifth of its energy, and this one's width is more than that energy. The lowest zero that is sharp, or has little loss, is the plasmon at 14.84 eV.", "For light polarised along c, the ε₂ of the transitions between bands is already over 1 at 0.3 eV, the lowest energy that is looked at, so no onset is given. A clear window, in which it stays under 1 just above the plasmon, is looked for only where the plasmon lies under 5 eV.", "At 633 nm, by axis, ε is −3.4 + 14i along a, −4.1 + 14i along b and −15 + 8.7i along c. Depending on the polarisation, it reflects 53% along a, 54% along b and 79% along c, a contrast of 25 points by the unrounded values.", "The absorption of a small sphere of it in water has no strong, clear peak between 0.5 and 5 eV, but rises to 63 μm² per μm³ by 5 eV. The sphere's plasmon needs ε₁ near −3.5 and a small ε₂.", "From 3.56 eV to 4.85 eV, ε₁ is negative for one polarisation and positive for another, and that is the widest of several such stretches. But to count as hyperbolic it has to be larger in size than ε₂ in both, and no such range is 0.05 eV wide. Within that stretch it comes nearest at 4.60 eV, where ε is 1.3 + 8.0i along a, 1.3 + 8.1i along b and −1.1 + 6.1i along c.", "The remaining notes are on the crystal's structure and ground state.", "Another structure of this formula, one built by analogy with a form of Mg₆Pt₅Cu, in space group P2/m, lies 6 meV per atom below the crystal."]}, "run_times": {"this_property": ["r²SCAN single point with independent-particle optics (12 atoms, 384 k-points, 171 bands, k·p interpolation between the k-points): 1.9 min on 4 vCPUs (AMD EPYC)."]}}